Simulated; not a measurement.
{"formula": "Ag2CuFeO4", "space_group": "P2/m", "property": "phonon spectrum", "method": {"name": "harmonic phonons by finite displacements in r²SCAN+U", "program": "The DFT code for the forces and phonopy 4.13 for the interpolation, with our own scripts for the force constants and sums", "known_error": "In our tests of r²SCAN on magnetic insulators, mostly with a U, the highest optical frequency at Γ, without any longitudinal shift, was typically 1% from the measured one and at worst 35% (17 crystals), and the entropy, which lacks the spins' part, up to 22% too low (4)."}, "notes": ["The force constants are from frozen waves at 8 distinct wavevectors, on a superlattice that is at least 11 Å across.", "In its magnetic state the force constants repeat in a cell 2 times the primitive one, in which modes are counted.", "The modes are counted in a larger cell than the crystal's primitive one, and each wave holds several of the crystal's own. So Γ, the zone's boundary and a wave that doubles the cell are here the larger cell's, and no frequency counts as the crystal's value at one of those.", "The sums over the modes are given whether or not the crystal survives to each temperature, and leave out anharmonicity, thermal expansion and the spins' part.", "An instability between the calculated wavevectors could be missed, as could a weak one to a uniform strain.", "The Debye temperature is that of a Debye spectrum with the same mean frequency, and can lie far from the usual one, which rests on the sound waves.", "Wavevectors q are in the reciprocal axes of the conventional cell.", "The remaining notes are on the crystal's structure and ground state.", "r²SCAN binds monovalent Cu in oxides too weakly against divalent Cu and the metal, by about 0.1 eV for each Cu atom in our test against measurement. So it makes Cu₂O unstable against CuO and Cu, though the real one is stable.", "r²SCAN+U can choose the wrong magnetic order, or give one to a crystal that really has none."], "caution": "Some of these results are doubtful; see the notes after them.", "values": {"has_imaginary_modes": false, "highest_frequency_cm-1": 644, "dispersion_in_the_larger_cell_cm-1": {"(ζ, 0, 0)": {"ζ = 0": [0, 0, 0, 78, 81, 82, 86, 88, 114, 118, 121, 133, 146, 153, 157, 171, 181, 190, 196, 202, 283, 316, 331, 331, 337, 350, 355, 358, 365, 384, 396, 399, 419, 423, 430, 435, 445, 447, 453, 470, 523, 538, 547, 552, 557, 573, 586, 614], "ζ = 1/4*": [37, 43, 69, 78, 83, 85, 99, 105, 114, 117, 123, 125, 136, 140, 169, 172, 197, 209, 211, 218, 272, 303, 304, 325, 327, 358, 358, 371, 377, 393, 404, 414, 418, 422, 425, 430, 437, 453, 462, 483, 520, 538, 547, 551, 558, 567, 584, 612], "ζ = 1/2": [66, 68, 74, 81, 89, 90, 99, 103, 109, 111, 111, 130, 133, 143, 174, 216, 219, 220, 221, 244, 254, 255, 290, 313, 322, 362, 375, 384, 394, 395, 400, 403, 416, 422, 425, 425, 453, 464, 477, 494, 509, 539, 547, 551, 557, 559, 581, 610]}, "(0, ζ, 0)": {"ζ = 0": [0, 0, 0, 78, 81, 82, 86, 88, 114, 118, 121, 133, 146, 153, 157, 171, 181, 190, 196, 202, 283, 316, 331, 331, 337, 350, 355, 358, 365, 384, 396, 399, 419, 423, 430, 435, 445, 447, 453, 470, 523, 538, 547, 552, 557, 573, 586, 614], "ζ = 1/4*": [53, 63, 75, 78, 88, 98, 99, 103, 109, 111, 115, 133, 142, 171, 180, 180, 205, 216, 230, 256, 260, 267, 273, 299, 357, 366, 371, 377, 381, 385, 403, 406, 411, 416, 419, 423, 451, 469, 487, 488, 519, 526, 536, 548, 566, 577, 588, 597], "ζ = 1/2": [66, 68, 74, 81, 89, 90, 99, 103, 109, 111, 111, 130, 133, 143, 174, 216, 219, 220, 221, 244, 254, 255, 290, 313, 322, 362, 375, 384, 394, 395, 400, 403, 416, 422, 425, 425, 453, 464, 477, 494, 509, 539, 547, 551, 557, 559, 581, 610]}, "(0, 0, ζ)": {"ζ = 0": [0, 0, 0, 78, 81, 82, 86, 88, 114, 118, 121, 133, 146, 153, 157, 171, 181, 190, 196, 202, 283, 316, 331, 331, 337, 350, 355, 358, 365, 384, 396, 399, 419, 423, 430, 435, 445, 447, 453, 470, 523, 538, 547, 552, 557, 573, 586, 614], "ζ = 1/4*": [18, 18, 75, 76, 79, 81, 82, 104, 116, 118, 119, 134, 138, 142, 168, 177, 179, 192, 192, 210, 260, 320, 323, 338, 340, 344, 355, 361, 365, 380, 391, 406, 424, 425, 431, 435, 444, 447, 450, 453, 523, 531, 543, 554, 571, 580, 582, 631], "ζ = 1/2": [32, 32, 59, 60, 79, 81, 82, 110, 114, 121, 133, 136, 149, 171, 177, 180, 184, 184, 195, 210, 215, 316, 326, 329, 348, 350, 350, 368, 373, 374, 384, 412, 418, 424, 431, 431, 437, 440, 457, 463, 510, 539, 548, 555, 556, 585, 593, 644]}}, "density_of_states": {"bin_width_cm-1": 40, "percent_of_modes": [0, 6, 14, 8, 7, 6, 4, 4, 5, 10, 12, 6, 3, 7, 5, 2, 0]}, "mean_frequency_cm-1": 309, "mean_frequency_by_element_cm-1": {"Ag": 124, "Cu": 248, "Fe": 239, "O": 435}, "debye_temperature_of_the_mean_frequency_K": 593, "widest_gap_cm-1": 0, "zero_point_energy_meV_per_atom": 57.5, "vibrational_free_energy_meV_per_atom": {"50 K": 57, "100 K": 55, "200 K": 44, "298 K": 24, "600 K": -73, "1000 K": -259}, "vibrational_entropy_J_per_K_mol_atoms": {"50 K": 2.0, "100 K": 6.5, "200 K": 15.3, "298 K": 22.7, "600 K": 38.2, "1000 K": 50.5}, "isochoric_heat_capacity_J_per_K_mol_atoms": {"50 K": 4.1, "100 K": 9.2, "200 K": 16.5, "298 K": 20.2, "600 K": 23.5, "1000 K": 24.4}, "isochoric_specific_heat_at_298_K_J_per_g_K": 0.404, "mean_on_site_force_constant_N_per_m": {"Ag": 144, "Cu": 269, "Fe": 225, "O": 191}, "rms_displacement_along_one_axis_at_298_K_Å": {"Ag": 0.092, "Cu": 0.069, "Fe": 0.076, "O": 0.08}, "rms_displacement_along_one_axis_at_0_K_Å": {"Ag": 0.04, "Cu": 0.037, "Fe": 0.04, "O": 0.053}, "rms_displacement_by_axis_at_298_K_Å": {"Ag": {"a": 0.1, "b": 0.101, "c": 0.076}, "Cu": {"a": 0.066, "b": 0.069, "c": 0.073}, "Fe": {"a": 0.071, "b": 0.07, "c": 0.084}, "O": {"a": 0.08, "b": 0.082, "c": 0.078}}}, "structure": {"cell": {"a": 5.185, "b": 3.009, "c": 6.427, "beta": 105.42}, "sites": [["Ag", "1a", 0, 0, 0], ["Ag", "1e", 0.5, 0.5, 0], ["Cu", "1f", 0, 0.5, 0.5], ["Fe", "1g", 0.5, 0, 0.5], ["O", "2m", 0.1076, 0, 0.335], ["O", "2n", 0.3858, 0.5, 0.6654]], "relaxed_in": "r²SCAN+U (U = 2.5 eV on Fe)", "starting_structure": "a calculated one, made by putting other elements into a structure from the Materials Project or the Crystallography Open Database and relaxing it with the learned potential PET-OMat"}, "ground_state": {"method": "r²SCAN+U", "program": "dft", "energy_above_hull_meV_per_atom": 8, "magnetic_order": "antiferromagnetic"}, "notes_on_the_results": {"notes": ["No Born charges could be had, so the LO–TO splitting is left out near Γ, and the top of each band of modes may be too low. So may the highest frequency, and any gap between the bands may be too wide or not be real.", "At Γ the optical modes are at 78, 81, 82, 86, 88, 114, 118, 121, 133, 146, 153, 157, 171, 181, 190, 196, 202, 283, 316, 331, 331, 337, 350, 355, 358, 365, 384, 396, 399, 419, 423, 430, 435, 445, 447, 453, 470, 523, 538, 547, 552, 557, 573, 586 and 614 cm⁻¹.", "On the zone's boundary, where a wave doubles the cell, the lowest mode at each point is 32 cm⁻¹ at q = (0, 0, 1/2), 64 cm⁻¹ at q = (1/4, 1/4, 0), 66 cm⁻¹ at q = (1/2, 0, 0), 69 cm⁻¹ at q = (1/4, 1/4, −1/2) and 70 cm⁻¹ at q = (1/2, 0, −1/2). The softest has 35% of its kinetic energy on Cu, 33% on O and 31% on Fe, and moves the atoms mostly along a.", "The spectrum has no gap wider than 6 cm⁻¹.", "The forces are those of its calculated antiferromagnetic order at 0 K.", "The dispersion's lines are in the reciprocal axes of the conventional cell, and run from Γ up to the wave that doubles the cell in which modes are counted, so each point also has the modes that are folded onto it. A point with * is interpolated, which is least sure for the lowest branches, and can make a real mode imaginary. The moments make some equivalent directions unlike. Each line is only one of those, and its indices don't say which. Without the LO–TO splitting, its longitudinal modes may be too low at ζ = 0, and any interpolated point is less sure.", "The remaining notes are on the crystal's structure and ground state.", "In its magnetic order, a distortion shifts atoms by up to 0.01 Å, which is averaged out in the structure that is given.", "The crystal has moments on Cu, which has no U, and in our tests on such compounds the gap in r²SCAN+U was typically a third of HSE06's."]}, "run_times": {"this_property": ["r²SCAN+U single point, 240 runs (spin-polarised): from 2.0 min (32 atoms, 192 k-points) to 22 min (64 atoms, 96 k-points) on 16 vCPUs (AMD EPYC), summing to 30 h.", "PBEsol+U single point, 7 runs (32 atoms, spin-polarised): from 18 s (24 k-points) to 2.0 min (252 k-points) on 16 vCPUs (AMD EPYC), summing to 4.9 min.", "PBEsol+U search for the lowest filling of the orbitals (32 atoms, 8 k-points, spin-polarised, light settings): 50 s on 4 vCPUs (AMD EPYC).", "PBEsol+U relaxation, 2 runs (32 atoms, spin-polarised): 72 s (120 k-points, 2 steps) and 2.9 min (108 k-points, 13 steps) on 16 vCPUs (AMD EPYC).", "PBEsol+U single point with band energies (32 atoms, 252 k-points, bands at 319 k-points, spin-polarised): 3.5 min on 16 vCPUs (AMD EPYC).", "phonopy, phonon spectrum and thermal properties from given force constants (16 atoms): 2 s on 4 vCPUs (AMD EPYC).", "phonopy, phonon density of states from given force constants (16 atoms): 2 s on 4 vCPUs (AMD EPYC).", "phonopy, phonon dispersion from given force constants (16 atoms): 1 s on 4 vCPUs (AMD EPYC).", "Together these used 477 vCPU-hours."]}}